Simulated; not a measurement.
{"formula": "KBiCuBr5", "space_group": "C2/c", "property": "relaxed structure and formation energy", "method": {"name": "r²SCAN+rVV10", "program": "dft"}, "notes": ["A learned potential took the relaxation's first steps, and DFT finished it. No distortion of lower symmetry was looked for, except any that an order of spins or orbitals brings, so the crystal may be unstable against one.", "The values with spin–orbit coupling rest on a further run, with no atom moved. All the others leave it out. In our tests on four compounds of Pb, formation energies lay 0.12 eV per atom below measured enthalpies on average without the coupling, and 0.03 below with it.", "The hull is built from a list of measured and predicted phases of these elements, in the same method. Most of those were relaxed by a learned potential and then loosely by DFT, which in a few left the potential's cell as it was.", "In our tests the cohesive energies of 22 transition metals missed by 0.4 eV per atom on average, and a compound carries its elements' errors in proportion.", "Without spin–orbit coupling, which lowers free atoms of Tl, Pb, Bi and Po, the cohesive energy is too high.", "A label such as Br1 counts that element's sites, in the structure's order.", "The formation energy is relative to bcc K, rhombohedral Bi, fcc Cu and solid Br₂.", "Our list of phases has no other structure of this formula, so none was compared.", "r²SCAN binds monovalent Cu in halides too weakly against divalent Cu and the metal, by 0.3 to 0.5 eV for each Cu atom in our tests against measurement. So it makes the real CuCl, CuBr and CuI unstable, and halides with less Cu too stable.", "r²SCAN+rVV10 puts Cu's and Ag's filled d levels too high, so such a compound's gap is typically 1 to 2 eV too narrow, and can close.", "With spin–orbit coupling a gap in r²SCAN+rVV10 is usually too narrow, so it needn't be nearer the real one than the gap without."], "values": {"formation_energy_eV_per_atom": -0.974, "energy_above_hull_meV_per_atom": 42, "cohesive_energy_eV_per_atom": 2.85, "band_gap_eV": 1.6, "gap_is_direct": false, "least_direct_gap_eV": 1.66, "density_g_per_cm3": 4.54, "volume_Å3_per_atom": 32.54, "magnetic_order": "none", "formation_energy_with_spin_orbit_eV_per_atom": -0.932, "band_gap_with_spin_orbit_eV": 0.93, "least_direct_gap_with_spin_orbit_eV": 0.99, "dimensions_of_bonding": 3, "is_polar": false, "nearest_neighbours_Å": {"Cu–Br": 2.41, "Bi–Br": 2.84, "K–Br": 3.22}, "neighbours": {"K": "9 Br (5 at 3.22 to 3.28 and 4 at 4.02 to 4.10 Å) and 1 Cu at 3.87 Å", "Bi": "6 Br (2 at 2.84, 2 at 2.87 and 2 at 2.89 Å) [BiBr₆ octahedron, angles 82 to 98°]", "Cu": "4 Br (2 at 2.41 and 2 at 2.46 Å) [CuBr₄ tetrahedron, angles 100 to 115°]", "Br1": "2 Bi at 2.84 Å (127° apart) and 1 K at 3.28 Å", "Br2": "1 Cu at 2.41 Å, 1 Bi at 2.87 Å (Cu–Br–Bi 120°) and 2 K at 3.22 and 4.10 Å", "Br3": "1 Cu at 2.46 Å, 1 Bi at 2.89 Å (Cu–Br–Bi 130°) and 2 K at 3.26 and 4.02 Å"}, "lowest_mixture_of_other_formulas": [{"formula": "K2BiBr5", "space_group": "Pnma", "share_of_atoms": 0.5, "formation_energy_eV_per_atom": -1.449, "structure_is_by_analogy": true}, {"formula": "BiBr3", "space_group": "C2/m", "share_of_atoms": 0.25, "formation_energy_eV_per_atom": -0.814, "structure_is_from": "the Materials Project"}, {"formula": "Cu3Br4", "space_group": "P-43m", "share_of_atoms": 0.219, "formation_energy_eV_per_atom": -0.405, "structure_is_from": "OQMD"}, {"formula": "Cu", "share_of_atoms": 0.031}], "energy_above_that_mixture_meV_per_atom": 42}, "structure": {"cell": {"a": 9.005, "b": 12.245, "c": 10.171, "beta": 111.83}, "sites": [["K", "4e", 0, 0.3719, 0.25], ["Bi", "4a", 0, 0, 0], ["Cu", "4e", 0, 0.6879, 0.25], ["Br", "4e", 0, 0.1041, 0.25], ["Br", "8f", 0.1316, 0.2057, 0.6257], ["Br", "8f", 0.1796, 0.4219, 0.9474]], "relaxed_in": "r²SCAN+rVV10", "before_relaxation": {"source": "a calculated one from the Alexandria database", "space_group": "C2/c", "cell": {"a": 9.296, "b": 12.609, "c": 10.602, "beta": 113.44}, "sites": [["K", "4e", 0, 0.3584, 0.25], ["Bi", "4a", 0, 0, 0], ["Cu", "4e", 0, 0.6908, 0.25], ["Br", "4e", 0, 0.0928, 0.25], ["Br", "8f", 0.1172, 0.2065, 0.6189], ["Br", "8f", 0.1792, 0.4293, 0.9299]]}}, "notes_on_the_results": {"notes": ["Through its 6 Br, Bi shares corners with 2 Bi (Bi–Br–Bi 127°) and 4 Cu. Through its 4 Br, Cu shares corners with 4 Bi. That count leaves out K.", "No moments survive from a start with parallel spins.", "The band gap is indirect, from a point near k = (0.42, 0, 0.25) to Γ. The least direct gap lies at Γ. Here k is in the reciprocal axes of the conventional cell."], "on_the_method": {"known_error": "On compounds with a large volume per atom in our tests, it missed measured formation enthalpies by 0.06 eV per atom and volumes by 1.7% on average. Its competing phases and elements may have used any of our builds. Put on one zero, their energies agreed within 0.13 meV per atom in nine of ten, but about one magnetic run in fifty ended in another state."}}, "run_times": {"relaxation_and_ground_state": ["The learned potential PET-MAD, first guess at the structure, which DFT may not use (16 atoms): 9 s on 4 vCPUs (AMD EPYC).", "r²SCAN+rVV10 single point, 2 runs (16 atoms): 10 s (3×3×3 k-mesh, spin-polarised) and 11 s (84 k-points) on 16 vCPUs (Intel Xeon).", "r²SCAN+rVV10 single point (16 atoms, 16 k-points): 17 s on 4 vCPUs (Intel Xeon).", "r²SCAN+rVV10 relaxation (16 atoms, 3×3×3 k-mesh, 6 steps): 11 s on 16 vCPUs (Intel Xeon).", "r²SCAN+rVV10 single point with band energies, 2 runs (16 atoms, 3×3×3 k-mesh): 9 s (bands at 25 k-points) and 11 s (bands at 52 k-points) on 16 vCPUs (Intel Xeon).", "r²SCAN+rVV10+SOC single point with band energies, 2 runs (16 atoms, 16 k-points): 20 s (bands at 13 k-points) and 31 s (with a search for the band edges over many further k-points) on 16 vCPUs (Intel Xeon).", "Together these used 29 vCPU-minutes."]}}